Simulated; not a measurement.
{"formula": "Ti3Co2Pd", "space_group": "P4/mmm", "property": "orbital make-up of the electronic states", "method": {"name": "r²SCAN, with Löwdin's projections of the states", "program": "our DFT code", "known_error": "In our tests on 61 crystals, our DFT code and VASP agreed within 0.05 eV on a centre and 1 point on a share nine times in ten, but another choice of orbitals often changes a share by 10 to 60% of itself, and typically moves a centre by 0.1 eV, or by 0.3 for an early metal's d and 0.7 for a metal's p."}, "notes": ["Our DFT code projects the states on free atoms' orbitals, made orthogonal by Löwdin's method, and our own script averages over energy, so counts and shares are approximate.", "A shell's centre is the mean energy of the middle 80% of its filled states, over all its element's atoms, and its marks are the means around their 10% and 90% points. Its count includes its share of the bonds, so a formally empty shell has one too.", "Energies are from the Fermi level, and states are counted down to −12 eV, or −17 for Ti 3d. A shell may have gaps between its marks, so its centre is a mean and needn't be a level. Weight in a distant band can pull a mark far out, and the centre too.", "Densities of states are of both spins, and are converged to about 5%, except beside narrow peaks and in dips. Those at the Fermi level are averaged over about 0.1 eV, so beside a steep edge they take in its tail.", "The rest of the states lies in shells that aren't named, such as most elements' outer s, or in no orbital, as between the atoms. Most metals' empty p shells aren't projected on, so their neighbours' counts and shares take in part of that weight.", "The remaining notes are on the crystal's structure and ground state.", "r²SCAN puts the magnetic metals Cr, Fe and Co too low in energy beside many of their compounds, so one that has been made can seem unstable, most of all where that element is among its competing phases.", "r²SCAN can give a metal moments that are too large, or that the real one lacks, and can choose the wrong order."], "structure": {"cell": {"a": 2.953, "c": 9.68}, "sites": [["Ti", "1a", 0, 0, 0], ["Ti", "2g", 0, 0, 0.3128], ["Co", "2h", 0.5, 0.5, 0.1539], ["Pd", "1d", 0.5, 0.5, 0.5]], "relaxed_in": "r²SCAN", "starting_structure": "a calculated one from the Alexandria database"}, "values": {"filled_shells": {"Ti 3d": {"electrons_per_atom": 2.9, "centre_eV": -2.16, "lower_mark_eV": -4.4, "upper_mark_eV": -0.3}, "Co 3d": {"electrons_per_atom": 7.8, "centre_eV": -2.62, "lower_mark_eV": -4.0, "upper_mark_eV": -1.4}, "Pd 4d": {"electrons_per_atom": 9.2, "centre_eV": -3.9, "lower_mark_eV": -5.0, "upper_mark_eV": -2.3}}, "states_at_the_fermi_level_per_eV_per_atom": 0.71, "mean_states_per_eV_per_atom_in_ranges_from_the_fermi_level": {"−1.5 to 0 eV": 0.72, "−0.3 to 0 eV": 0.86, "0 to 0.3 eV": 0.75, "0 to 1.5 eV": 1.3}, "shares_at_the_fermi_level_percent": {"Ti 3d": 69, "Co 3d": 10, "Pd 4d": 8, "the rest": 13}, "states_at_the_fermi_level_per_eV_per_atom_of_its_element": {"Ti 3d": 0.98, "Co 3d": 0.22, "Pd 4d": 0.33}}, "ground_state": {"method": "r²SCAN", "program": "our DFT code", "energy_above_hull_meV_per_atom": 32, "magnetic_order": "antiferromagnetic"}, "notes_on_the_results": {"notes": ["Within 1.5 eV of the Fermi level the density of states, per eV and atom and averaged over about 0.1 eV, is highest (2.14) at +1.25 eV. Within 1.5 eV of the Fermi level it is lowest (0.45) at −0.85 eV."]}, "run_times": {"this_property": ["Our DFT code, r²SCAN single point with density of states (12 atoms, 432 k-points, 1,936-point k-mesh for the density of states, spin-polarised): 40 s on 16 vCPUs (AMD EPYC)."]}}